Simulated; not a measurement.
{"formula": "NaTlNiF6", "space_group": "P-31c", "property": "phonon spectrum", "method": {"name": "harmonic phonons by finite displacements in r²SCAN+U", "program": "The DFT code for the forces and phonopy 4.13 for the interpolation, with our own scripts for the force constants and sums", "known_error": "In our tests of r²SCAN on magnetic insulators, mostly with a U, the highest optical frequency at Γ, without any longitudinal shift, was typically 1% from the measured one and at worst 35% (17 crystals), and the entropy, which lacks the spins' part, up to 22% too low (4)."}, "notes": ["The force constants are from frozen waves at 4 distinct wavevectors, on a superlattice that is at least 11 Å across.", "The LO–TO splitting is from Born charges and ε∞ found by perturbation theory with PBEsol+U, on the crystal as relaxed in PBEsol+U, with a U of 6.2 eV on Ni, so the longitudinal modes and the highest frequency are less sure than the rest.", "The optical frequencies at Γ are without the shift of the longitudinal modes.", "The sums over the modes are given whether or not the crystal survives to each temperature, and leave out anharmonicity, thermal expansion and the spins' part.", "An instability between the calculated wavevectors could be missed, as could a weak one to a uniform strain.", "The Debye temperature is that of a Debye spectrum with the same mean frequency, and can lie far from the usual one, which rests on the sound waves.", "The dispersion's lines are in the reciprocal axes of the conventional cell, and run from Γ up to the wave that doubles the primitive cell. A point with * is interpolated, which is least sure for the lowest branches, and can make a real mode imaginary. At ζ = 0 the longitudinal modes have their shift for that direction.", "The vibrations are calculated without spin–orbit coupling, which can shift them with such heavy atoms.", "The remaining notes are on the crystal's structure and ground state.", "In our tests on five chlorides and bromides, the gap in r²SCAN with a U was up to 1.5 eV too narrow. We have tested no fluoride, whose gap may be several eV too narrow.", "r²SCAN+U can choose the wrong magnetic order, or give one to a crystal that really has none."], "caution": "The crystal's structure or ground state is in some doubt; see the notes after the results.", "structure": {"cell": {"a": 5.538, "c": 9.329}, "sites": [["Na", "2b", 0, 0, 0], ["Tl", "2c", "1/3", "2/3", 0.25], ["Ni", "2d", "2/3", "1/3", 0.25], ["F", "12i", 0.0237, 0.3647, 0.6342]], "relaxed_in": "r²SCAN+U (U = 2.4 eV on Ni)", "starting_structure": "a calculated one from the Alexandria database"}, "values": {"has_imaginary_modes": false, "highest_frequency_cm-1": 467, "optical_frequencies_at_gamma_cm-1": [47, 50, 50, 71, 100, 103, 103, 138, 142, 142, 153, 153, 181, 181, 183, 184, 184, 184, 190, 190, 202, 209, 216, 224, 224, 228, 228, 292, 292, 297, 297, 311, 311, 330, 330, 357, 363, 364, 364, 370, 370, 374, 406, 406, 406, 412, 414, 414, 433, 438, 441], "highest_longitudinal_frequency_at_gamma_cm-1": 467, "frequencies_at_zone_boundary_cm-1": {"M": [28, 45, 51, 53, 76, 77, 85, 96, 111, 113, 122, 134, 139, 143, 143, 159, 161, 168, 169, 173, 178, 187, 193, 201, 217, 220, 225, 226, 233, 249, 289, 290, 302, 305, 321, 332, 337, 343, 361, 364, 368, 374, 376, 386, 396, 396, 403, 412, 412, 418, 428, 434, 449, 452], "A": [34, 34, 34, 34, 39, 39, 93, 93, 120, 120, 120, 120, 166, 166, 167, 167, 167, 167, 191, 191, 191, 191, 196, 196, 216, 216, 225, 225, 225, 225, 295, 295, 295, 295, 320, 320, 320, 320, 360, 360, 368, 368, 368, 368, 409, 409, 410, 410, 410, 410, 435, 435, 444, 444], "L": [39, 39, 52, 52, 75, 75, 90, 90, 108, 108, 133, 133, 143, 143, 152, 152, 155, 155, 173, 173, 187, 187, 195, 195, 218, 218, 230, 230, 238, 238, 292, 292, 300, 300, 331, 331, 334, 334, 364, 364, 372, 372, 376, 376, 400, 400, 406, 406, 420, 420, 432, 432, 446, 446]}, "dispersion_cm-1": {"(ζ, 0, 0)": {"ζ = 0": [0, 0, 0, 47, 50, 50, 71, 100, 103, 104, 138, 142, 142, 153, 159, 181, 181, 183, 184, 184, 184, 190, 202, 209, 210, 216, 224, 224, 228, 228, 292, 292, 297, 297, 311, 311, 330, 332, 357, 363, 364, 370, 370, 374, 406, 406, 406, 412, 412, 414, 433, 438, 441, 467], "ζ = 1/4*": [31, 31, 39, 51, 65, 69, 71, 91, 107, 109, 127, 136, 142, 153, 153, 159, 166, 171, 178, 188, 192, 193, 198, 202, 206, 214, 224, 225, 232, 243, 290, 297, 301, 301, 319, 322, 323, 335, 362, 364, 366, 371, 375, 381, 400, 406, 408, 410, 411, 418, 426, 434, 441, 462], "ζ = 1/2": [28, 45, 51, 53, 76, 77, 85, 96, 111, 113, 122, 134, 139, 143, 143, 159, 161, 168, 169, 173, 178, 187, 193, 201, 217, 220, 225, 226, 233, 249, 289, 290, 302, 305, 321, 332, 337, 343, 361, 364, 368, 374, 376, 386, 396, 396, 403, 412, 412, 418, 428, 434, 449, 452]}, "(ζ, ζ, 0)": {"ζ = 0": [0, 0, 0, 47, 50, 50, 71, 100, 103, 104, 138, 142, 142, 153, 159, 181, 181, 183, 184, 184, 184, 190, 202, 209, 210, 216, 224, 224, 228, 228, 292, 292, 297, 297, 311, 311, 330, 332, 357, 363, 364, 370, 370, 374, 406, 406, 406, 412, 412, 414, 433, 438, 441, 467], "ζ = 1/3*": [42, 42, 62, 63, 73, 73, 88, 88, 108, 117, 117, 126, 142, 142, 151, 151, 151, 166, 169, 169, 189, 198, 198, 198, 213, 213, 226, 226, 229, 249, 277, 280, 311, 311, 332, 332, 345, 353, 364, 364, 373, 373, 373, 374, 391, 391, 403, 403, 419, 428, 428, 436, 447, 447], "ζ = 1/2": [28, 45, 51, 53, 76, 77, 85, 96, 111, 113, 122, 134, 139, 143, 143, 159, 161, 168, 169, 173, 178, 187, 193, 201, 217, 220, 225, 226, 233, 249, 289, 290, 302, 305, 321, 332, 337, 343, 361, 364, 368, 374, 376, 386, 396, 396, 403, 412, 412, 418, 428, 434, 449, 452]}, "(0, 0, ζ)": {"ζ = 0": [0, 0, 0, 47, 50, 50, 91, 100, 103, 103, 142, 142, 153, 153, 153, 181, 181, 183, 184, 184, 184, 190, 190, 209, 211, 216, 224, 224, 228, 228, 292, 292, 297, 297, 311, 311, 330, 330, 357, 364, 364, 364, 370, 370, 406, 406, 406, 412, 414, 414, 433, 438, 440, 441], "ζ = 1/4*": [18, 18, 22, 46, 46, 46, 91, 97, 108, 108, 134, 134, 157, 159, 159, 175, 175, 177, 188, 189, 189, 191, 191, 205, 212, 218, 224, 224, 227, 227, 293, 293, 297, 297, 314, 314, 327, 327, 358, 362, 365, 365, 369, 369, 407, 407, 407, 411, 413, 413, 433, 436, 442, 443], "ζ = 1/2": [34, 34, 34, 34, 39, 39, 93, 93, 120, 120, 120, 120, 166, 166, 167, 167, 167, 167, 191, 191, 191, 191, 196, 196, 216, 216, 225, 225, 225, 225, 295, 295, 295, 295, 320, 320, 320, 320, 360, 360, 368, 368, 368, 368, 409, 409, 410, 410, 410, 410, 435, 435, 444, 444]}}, "density_of_states": {"bin_width_cm-1": 25, "percent_of_modes": [0, 5, 5, 5, 5, 6, 9, 8, 6, 6, 0, 4, 6, 5, 9, 4, 10, 6, 1]}, "mean_frequency_cm-1": 246, "mean_frequency_by_element_cm-1": {"Na": 185, "Tl": 112, "Ni": 233, "F": 281}, "debye_temperature_of_the_mean_frequency_K": 473, "widest_gap_cm-1": 25, "branch_groups": [{"branches": 30, "range_cm-1": [0, 250], "kinetic_energy_percent": {"F": 50, "Na": 20, "Tl": 18, "Ni": 13}}, {"branches": 24, "range_cm-1": [275, 467], "kinetic_energy_percent": {"F": 88}}], "zero_point_energy_meV_per_atom": 45.8, "vibrational_free_energy_meV_per_atom": {"50 K": 45, "100 K": 42, "200 K": 28, "298 K": 5, "600 K": -108, "1000 K": -314}, "vibrational_entropy_J_per_K_mol_atoms": {"50 K": 3.0, "100 K": 8.3, "200 K": 18.8, "298 K": 27.0, "600 K": 43.1, "1000 K": 55.6}, "isochoric_heat_capacity_J_per_K_mol_atoms": {"50 K": 4.9, "100 K": 11.2, "200 K": 18.8, "298 K": 21.7, "600 K": 24.1, "1000 K": 24.6}, "isochoric_specific_heat_at_298_K_J_per_g_K": 0.489, "mean_on_site_force_constant_N_per_m": {"Na": 49, "Tl": 296, "Ni": 243, "F": 104}, "rms_displacement_along_one_axis_at_298_K_Å": {"Na": 0.124, "Tl": 0.115, "Ni": 0.102, "F": 0.13}, "rms_displacement_along_one_axis_at_0_K_Å": {"Na": 0.066, "Tl": 0.037, "Ni": 0.044, "F": 0.066}, "rms_displacement_by_axis_at_298_K_Å": {"Na": {"c": 0.124, "perpendicular to c": 0.124}, "Tl": {"c": 0.149, "perpendicular to c": 0.093}, "Ni": {"c": 0.119, "perpendicular to c": 0.093}, "F": {"c": 0.143, "perpendicular to c": 0.124}}}, "ground_state": {"method": "r²SCAN+U", "program": "dft", "energy_above_hull_meV_per_atom": 32, "magnetic_order": "ferromagnetic", "kind_of_order_is_decided_in_this_method": false}, "notes_on_the_results": {"notes": ["The zone's boundary is listed only where a wave doubles the cell. The softest mode there has 82% of its kinetic energy on Tl and 12% on F, and moves the atoms mostly along c. Tl moves furthest.", "The forces are those of its calculated ferromagnetic order at 0 K.", "The remaining notes are on the crystal's structure and ground state.", "The magnetic order is undecided, since the lowest states are too close to rank with confidence."]}, "run_times": {"this_property": ["r²SCAN+U single point (18 atoms, 96 k-points, spin-polarised): 38 s on 4 vCPUs (Intel Xeon).", "r²SCAN+U single point, 47 runs (spin-polarised): from 14 s (18 atoms, 96 k-points) to 2.1 min (36 atoms, 48 k-points) on 16 vCPUs, summing to 52 min.", "PBEsol+U single point, 2 runs (18 atoms, spin-polarised): 8 s (48 k-points) and 16 s (196 k-points) on 4 vCPUs (Intel Xeon 6975P-C).", "PBEsol+U relaxation (18 atoms, 48 k-points, spin-polarised, 6 steps): 35 s on 4 vCPUs (Intel Xeon Platinum 8124M).", "PBEsol+U single point with band energies, 2 runs (18 atoms, 196 k-points, spin-polarised): 18 s (bands at 15 k-points) and 41 s (bands at 53 k-points) on 4 vCPUs.", "PBEsol+U DFPT permittivity and Born charges with their ground state (18 atoms, 75 k-points, further k-points of its own for the field's response, spin-polarised): 2.4 min on 4 vCPUs (Intel Xeon Platinum 8124M).", "phonopy, phonon spectrum and thermal properties from given force constants (18 atoms): 5 s on 4 vCPUs (AMD EPYC).", "phonopy, phonon density of states from given force constants (18 atoms): 4 s on 4 vCPUs (AMD EPYC).", "phonopy, phonon dispersion from given force constants (18 atoms): 2 s on 4 vCPUs (AMD EPYC).", "Together these used 14 vCPU-hours."]}}